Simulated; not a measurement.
{"formula": "SrIn7Sn4", "space_group": "P-1", "property": "electric field gradients and quadrupole couplings", "method": {"name": "r²SCAN", "program": "dft", "known_error": "In our tests on 74 crystals, 83 quadrupole couplings of various elements lay typically 10% from the measured ones, and within 25% four times in five, though small ones can be far off."}, "notes": ["The gradients are for atoms at rest. Vzz is the tensor's principal value of largest size. A coupling is the size of eQVzz/h, for the isotope's tabulated quadrupole moment Q (Stone, IAEA, INDC(NDS)-0833, 2021). A site's number counts its element's sites in the structure's order.", "Spin–orbit coupling is left out, which can move the gradients at and beside In and Sn. In our tests it moved some heavy elements' by next to nothing, and Bi's in Bi₂Se₃ by over half.", "The remaining notes are on the crystal's structure and ground state.", "r²SCAN puts grey tin, the reference for Sn, about 0.1 eV per atom too far below white tin, the metal (against the real difference in Mehl et al., arXiv:2010.07168). So a metal's formation energy can be about 0.1 eV too high for each Sn atom, as our fit to measured intermetallics also finds, with a wide scatter. That changes its energy above the hull only where elemental Sn is a competing phase."], "caution": "Some of these results are doubtful; see the notes after them.", "structure": {"cell": {"a": 7.004, "b": 7.427, "c": 7.09, "alpha": 78.43, "beta": 73.27, "gamma": 77.33}, "sites": [["Sr", "1a", 0, 0, 0], ["In", "1c", 0, 0.5, 0], ["In", "2i", 0.1401, 0.154, 0.4608], ["In", "2i", 0.2561, 0.5778, 0.2547], ["In", "2i", 0.346, 0.2957, 0.6974], ["Sn", "2i", 0.2744, 0.7324, 0.6312], ["Sn", "2i", 0.4674, 0.1793, 0.0915]], "relaxed_in": "r²SCAN", "starting_structure": "a calculated one from the Alexandria database"}, "values": {"sites": {"Sr": {"Vzz_1e21_V_per_m2": 2.57, "asymmetry": 0.97, "isotope": "87Sr", "quadrupole_coupling_size_MHz": 18.9, "highest_NQR_line_MHz": 2.9}, "In1": {"Vzz_1e21_V_per_m2": 9.98, "asymmetry": 0.92, "Vzz_axis": "at 70° to its shortest bond (to In)", "isotope": "115In", "quadrupole_coupling_size_MHz": 186, "highest_NQR_line_MHz": 28.8}, "In2": {"Vzz_1e21_V_per_m2": 6.56, "asymmetry": 0.74, "Vzz_axis": "at 81° to its shortest bond (to Sn)", "isotope": "115In", "quadrupole_coupling_size_MHz": 122, "highest_NQR_line_MHz": 19.5}, "In3": {"Vzz_1e21_V_per_m2": -5.02, "asymmetry": 0.65, "Vzz_axis": "at 18° to its shortest bond (to In)", "isotope": "115In", "quadrupole_coupling_size_MHz": 93.8, "highest_NQR_line_MHz": 15.1}, "In4": {"Vzz_1e21_V_per_m2": 7.68, "asymmetry": 0.34, "Vzz_axis": "at 88° to its shortest bond (to In)", "isotope": "115In", "quadrupole_coupling_size_MHz": 143, "highest_NQR_line_MHz": 23.7}, "Sn1": {"Vzz_1e21_V_per_m2": 8.64, "asymmetry": 0.79}, "Sn2": {"Vzz_1e21_V_per_m2": -10.3, "asymmetry": 0.12}}}, "ground_state": {"method": "r²SCAN", "program": "dft", "energy_above_hull_meV_per_atom": 64, "magnetic_order": "none"}, "notes_on_the_results": {"notes": ["By Löwdin's projections, In1's p orbital along the axis of Vzz holds 0.50 electrons, and the two across it 0.65 each on average; In2's p orbital along the axis of Vzz holds 0.57 electrons, and the two across it 0.66 each on average; In4's p orbital along the axis of Vzz holds 0.54 electrons, and the two across it 0.65 each on average. These counts move charge from anions to cations, so they compare only between sites with like neighbours, and to about 0.03 electron. In our tests an imbalance of under 0.2 electron followed the gradient poorly.", "At Sr, Sn1 and Sn2, a coarser mesh of k-points may change the gradient by up to a quarter, or by 0.04 × 10²¹ V/m² where it is small.", "Where the asymmetry is near 1, Vzz's sign and axis say little.", "The remaining notes are on the crystal's structure and ground state.", "The crystal's relaxation moved far from the starting structure."]}, "run_times": {"this_property": ["r²SCAN single point with electric field gradients, 2 runs (12 atoms): 24 s (288 k-points) and 48 s (616 k-points) on 16 vCPUs (AMD EPYC).", "r²SCAN single point (12 atoms, 288 k-points): 41 s on 16 vCPUs (AMD EPYC).", "Together these used 30 vCPU-minutes."]}}